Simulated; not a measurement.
{"material": "amorphous SiO₂/largely crystalline HfO₂ with an oxide layer of 75% W and 25% Sr", "family": "dipole layers between amorphous silica and largely crystalline hafnia", "design": {"dopant": "W", "codopant": "Sr", "share": 25}, "added_cations_1e14_per_cm2": {"Sr": 1.81, "W": 5.44}, "method": "Learned potentials made this structure. NEP89 quenched the two films, and PET-MAD relaxed them, and then, with every mass set to 25 u, melted the middle of the stack at 5000 K, held it at 3200 K for 4.5 ps, cooled it to 1400 K in 9 ps and then to 100 K, and relaxed it. r²SCAN at 500 eV (PAW, Γ point, dipole correction) then relaxed it for up to 12 steps, towards 0.12 eV/Å. Atoms tagged 0 stayed where the potentials put them, and those tagged 2 moved as one body. The undoped stacks' and crystalline oxides' values were calculated beforehand in the DFT code, with the same PAW files. A threshold shift is the vacuum step of a blank, which is the same stack with a layer of HfO₂, less this stack's.", "check_against_measurements": "This method missed its check: for six elements, differences between mean shifts were 0.32 V off, where 0.25 was allowed and predicting no change gives 0.44. That supports a large change's direction, and not its size. The other quantities are unchecked. Measured with Sr alone, in other stacks: the most negative of five caps of unknown dose (Kirsch et al., Applied Physics Letters, 2008), whose shifts were 0.25 to 0.6 V in size (Sivasubramani et al., VLSI Symposium 2007). No measured shift was compared for W.", "limits": "There is no silicon channel, gate metal or fixed charge, and the layer was put at the interface by hand. The potentials have no explicit long-range electrostatics. PET-MAD's energies favour large dipoles more than r²SCAN's do, so it probably exaggerates differences between layers. The slab's free faces can set its gap. The melt's height is fixed by an assumed volume for each oxide, which the added thickness mostly repeats.", "note": "This is one small glass. Its step scatters from glass to glass by 0.6 to 1.2 V, depending on the layer, so only the mean of many is a prediction. A state's shares are as the DFT code divides it among the atoms, and another division would give other shares.", "zero_of_the_shifts": "The blank only adds HfO₂ to HfO₂, which should shift nothing, yet its vacuum step lies 0.26 ± 0.05 V from that of the stack with no layer, for an unknown cause. So the zero of these shifts is unsure by about that much, and those from the blank were mostly more negative than the measured ones.", "threshold_shift_of_all_cells_V": {"mean": -0.501, "standard_error": 0.077, "cells": 128, "mean_from_the_stack_with_no_layer": -0.236}, "r2SCAN": {"vacuum_step_hafnia_less_silica_eV": -0.516, "slab_gap_eV": 2.345, "highest_filled_state_shares": {"O": 0.94, "Si": 0.0, "Hf": 0.06, "W": 0.0, "Sr": 0.0}, "lowest_empty_state_shares": {"O": 0.41, "Si": 0.0, "Hf": 0.01, "W": 0.58, "Sr": 0.0}, "threshold_shift_V": -0.823, "largest_force_left_eV_per_angstrom": 0.099, "dopants": {"Sr": {"effective_coordination_number": 4.72, "oxygen_bond_angstrom": 2.506, "share_of_its_oxygens_on_Si": 0.25, "share_of_its_oxygens_on_Hf": 0.33}, "W": {"effective_coordination_number": 4.27, "oxygen_bond_angstrom": 1.809, "share_of_its_oxygens_on_Si": 0.21, "share_of_its_oxygens_on_Hf": 0.33}}, "Si_O_Si_bridges": 45, "oxygens_on_one_Si": 6, "O_O_bonds": 0}, "structure_from_the_learned_potentials": {"cell_angstrom": [10.5, 10.5, 31.0], "elements": "O Si O O O O Si O O O Si O O O Si O O Si O Si O Si O O O Si O Si Si O Si Si O O O O Si O O O O O Si O O O O O Si Si Si Si O O O O O O O O Si O O Si Si Si O O Si O Si O Hf O O O Hf Hf Hf O O O Hf Hf O O O Hf Hf O O Hf O O O O Hf O O Hf Hf Hf O O O O O O Hf O Hf O O O O O Hf O Hf Hf O Hf O Hf O O O O O O Hf O Hf O O O O O Hf Hf O O O O W O O O O W O Sr O O W O O O W O Sr O O O O O O O W O W O", "tags": "1010111101100101101110101000101111011100001000010010101001000001011011002222222111221221121211111221122211222111212121212121212122112212121112111111111111111111111111111111", "positions_angstrom": [[7.83, 9.862, 13.721], [9.276, 6.598, 9.076], [1.404, 10.345, 10.786], [2.996, 5.014, 5.358], [7.704, 2.388, 11.208], [9.232, 6.582, 12.884], [0.345, 2.773, 12.516], [9.954, 9.07, 11.926], [1.563, 6.036, 7.089], [8.78, 6.0, 10.5], [10.435, 0.044, 11.432], [9.256, 2.443, 7.643], [2.486, 1.594, 9.083], [5.482, 0.277, 13.288], [8.118, 1.306, 7.532], [9.398, 0.52, 10.275], [2.678, 6.675, 10.199], [5.619, 5.34, 8.63], [3.794, 0.844, 11.384], [3.012, 10.098, 10.692], [9.829, 4.018, 12.149], [3.418, 9.474, 7.612], [3.621, 6.012, 12.231], [8.483, 7.932, 8.557], [5.337, 2.793, 12.425], [4.455, 5.193, 6.061], [5.246, 6.572, 5.699], [1.819, 4.564, 6.426], [6.55, 9.698, 12.65], [4.248, 5.209, 7.719], [4.463, 1.4, 12.751], [1.85, 2.951, 9.811], [1.159, 3.156, 13.84], [1.342, 2.608, 11.268], [0.328, 7.123, 9.022], [3.241, 8.791, 11.674], [10.266, 7.853, 12.953], [3.023, 4.04, 10.114], [0.644, 3.569, 8.93], [4.739, 2.2, 7.776], [10.146, 8.079, 6.648], [4.772, 8.794, 7.037], [8.853, 5.304, 11.963], [6.522, 4.073, 8.11], [7.016, 1.912, 6.498], [3.622, 9.763, 9.215], [6.17, 6.789, 8.157], [7.01, 10.343, 11.213], [5.922, 2.996, 7.019], [5.887, 7.631, 6.784], [7.844, 0.965, 10.431], [8.675, 8.676, 7.132], [3.367, 1.742, 13.888], [8.685, 10.321, 7.18], [10.282, 1.221, 12.583], [0.257, 4.085, 6.323], [2.465, 3.141, 6.947], [1.26, 7.288, 12.589], [2.119, 8.528, 7.466], [7.323, 1.287, 8.947], [10.026, 3.853, 7.776], [3.101, 0.407, 6.88], [5.366, 3.873, 5.759], [2.629, 7.308, 11.729], [0.922, 7.451, 7.528], [6.942, 3.082, 12.422], [7.35, 4.694, 12.406], [9.201, 5.213, 8.177], [3.639, 5.419, 10.642], [5.202, 5.378, 10.185], [3.167, 1.871, 7.627], [7.318, 8.254, 6.294], [9.751, 2.415, 24.112], [8.396, 9.419, 25.572], [3.145, 5.915, 25.582], [8.396, 5.915, 25.574], [9.764, 5.914, 24.105], [7.094, 4.162, 25.211], [9.764, 9.416, 24.104], [8.535, 5.464, 17.432], [4.462, 2.251, 21.922], [6.755, 0.677, 19.79], [1.849, 7.665, 25.212], [7.101, 7.666, 25.204], [4.102, 6.012, 21.947], [8.337, 0.679, 23.622], [5.946, 2.417, 25.64], [0.387, 1.939, 20.466], [8.34, 7.726, 21.556], [3.088, 4.158, 23.631], [9.347, 7.61, 19.762], [1.841, 0.667, 25.219], [1.747, 4.7, 20.347], [9.493, 0.451, 19.954], [6.961, 9.147, 21.51], [6.066, 4.214, 15.452], [2.521, 0.401, 18.214], [0.694, 2.415, 25.642], [5.616, 4.163, 23.827], [5.585, 2.273, 20.07], [3.486, 4.142, 21.401], [4.512, 5.916, 24.11], [0.368, 4.163, 23.829], [5.956, 5.92, 25.632], [6.706, 3.257, 18.564], [5.584, 4.227, 20.908], [3.1, 7.667, 23.628], [5.615, 0.669, 23.828], [4.499, 2.417, 24.119], [2.031, 2.428, 21.541], [3.19, 0.653, 21.538], [1.525, 0.124, 20.558], [5.957, 9.414, 25.634], [4.032, 0.758, 19.61], [5.626, 7.667, 23.816], [9.644, 2.231, 21.96], [7.094, 0.668, 25.211], [4.238, 9.446, 21.971], [4.511, 9.417, 24.112], [0.164, 9.236, 19.874], [3.137, 2.418, 25.6], [5.182, 7.725, 21.297], [8.338, 4.156, 23.623], [7.355, 4.426, 21.72], [0.704, 5.919, 25.636], [9.578, 9.361, 21.94], [3.145, 9.418, 25.584], [9.64, 5.997, 21.973], [0.368, 0.67, 23.828], [3.086, 0.679, 23.633], [2.275, 4.06, 18.39], [6.809, 6.413, 21.753], [1.843, 4.162, 25.218], [8.388, 2.417, 25.591], [10.148, 5.515, 15.288], [0.378, 7.666, 23.819], [3.271, 5.965, 18.053], [8.351, 7.668, 23.618], [8.046, 0.544, 21.382], [0.297, 6.126, 20.319], [8.439, 2.998, 16.61], [0.704, 9.413, 25.635], [3.85, 3.471, 19.396], [1.387, 7.271, 16.507], [3.116, 7.388, 16.995], [9.288, 7.897, 16.764], [3.585, 9.041, 17.58], [7.003, 7.946, 15.476], [1.591, 2.162, 18.671], [2.094, 2.188, 15.266], [5.977, 1.493, 16.255], [6.101, 9.666, 18.054], [2.111, 3.666, 16.367], [1.371, 7.681, 20.431], [8.352, 3.92, 18.407], [8.343, 4.846, 20.009], [7.509, 2.434, 13.827], [0.488, 5.469, 18.26], [6.978, 2.731, 15.579], [3.134, 1.21, 16.515], [5.719, 6.36, 13.874], [7.124, 2.396, 21.527], [6.097, 8.209, 12.58], [5.347, 7.869, 19.457], [8.177, 10.266, 16.463], [4.046, 7.072, 15.57], [10.046, 8.476, 14.43], [0.729, 1.197, 15.518], [10.15, 6.342, 16.769], [9.708, 2.962, 19.004], [8.374, 9.019, 15.274], [0.971, 9.685, 18.154]]}, "structure_after_r2SCAN": {"cell_angstrom": [10.5, 10.5, 31.0], "elements": "O Si O O O O Si O O O Si O O O Si O O Si O Si O Si O O O Si O Si Si O Si Si O O O O Si O O O O O Si O O O O O Si Si Si Si O O O O O O O O Si O O Si Si Si O O Si O Si O Hf O O O Hf Hf Hf O O O Hf Hf O O O Hf Hf O O Hf O O O O Hf O O Hf Hf Hf O O O O O O Hf O Hf O O O O O Hf O Hf Hf O Hf O Hf O O O O O O Hf O Hf O O O O O Hf Hf O O O O W O O O O W O Sr O O W O O O W O Sr O O O O O O O W O W O", "tags": "1010111101100101101110101000101111011100001000010010101001000001011011002222222111221221121211111221122211222111212121212121212122112212121112111111111111111111111111111111", "positions_angstrom": [[7.902, 9.798, 13.701], [9.276, 6.598, 9.076], [1.439, 10.324, 10.794], [2.996, 5.014, 5.358], [7.764, 2.351, 11.216], [9.275, 6.556, 12.884], [0.385, 2.729, 12.534], [9.975, 9.023, 11.856], [1.563, 6.036, 7.089], [8.807, 5.985, 10.504], [10.457, 0.014, 11.411], [9.256, 2.443, 7.643], [2.486, 1.594, 9.083], [5.532, 0.215, 13.288], [8.118, 1.306, 7.532], [9.428, 0.5, 10.247], [2.726, 6.664, 10.167], [5.619, 5.34, 8.63], [3.846, 0.825, 11.386], [3.048, 10.088, 10.705], [9.883, 3.995, 12.161], [3.418, 9.474, 7.612], [3.647, 5.99, 12.216], [8.483, 7.932, 8.557], [5.418, 2.741, 12.45], [4.455, 5.193, 6.061], [5.246, 6.572, 5.699], [1.819, 4.564, 6.426], [6.61, 9.648, 12.652], [4.248, 5.209, 7.719], [4.525, 1.357, 12.765], [1.85, 2.944, 9.813], [1.213, 3.098, 13.844], [1.345, 2.574, 11.256], [0.328, 7.123, 9.022], [3.29, 8.77, 11.668], [10.315, 7.827, 12.896], [3.03, 4.025, 10.115], [0.644, 3.569, 8.93], [4.739, 2.2, 7.776], [10.146, 8.079, 6.648], [4.772, 8.794, 7.037], [8.902, 5.271, 11.964], [6.522, 4.073, 8.11], [7.016, 1.912, 6.498], [3.622, 9.763, 9.215], [6.17, 6.789, 8.157], [7.051, 10.308, 11.209], [5.922, 2.996, 7.019], [5.887, 7.631, 6.784], [7.872, 0.936, 10.424], [8.675, 8.676, 7.132], [3.428, 1.719, 13.878], [8.685, 10.321, 7.18], [10.31, 1.174, 12.577], [0.257, 4.085, 6.323], [2.465, 3.141, 6.947], [1.293, 7.25, 12.52], [2.119, 8.528, 7.466], [7.323, 1.287, 8.947], [10.026, 3.853, 7.776], [3.101, 0.407, 6.88], [5.366, 3.873, 5.759], [2.678, 7.29, 11.7], [0.922, 7.451, 7.528], [7.02, 3.026, 12.454], [7.408, 4.646, 12.412], [9.201, 5.213, 8.177], [3.659, 5.398, 10.638], [5.221, 5.354, 10.184], [3.167, 1.871, 7.627], [7.318, 8.254, 6.294], [10.076, 2.4, 24.115], [8.721, 9.404, 25.576], [3.471, 5.9, 25.586], [8.721, 5.9, 25.577], [10.089, 5.899, 24.108], [7.42, 4.148, 25.214], [10.089, 9.401, 24.107], [8.834, 5.45, 17.417], [4.78, 2.232, 21.921], [7.088, 0.678, 19.794], [2.174, 7.65, 25.215], [7.426, 7.651, 25.207], [4.412, 5.985, 21.958], [8.663, 0.664, 23.625], [6.271, 2.402, 25.643], [0.71, 1.938, 20.466], [8.658, 7.708, 21.566], [3.413, 4.142, 23.634], [9.661, 7.6, 19.753], [2.166, 0.652, 25.222], [2.05, 4.68, 20.334], [9.817, 0.45, 19.963], [7.289, 9.13, 21.484], [6.256, 4.199, 15.511], [2.812, 0.383, 18.234], [1.019, 2.4, 25.645], [5.942, 4.148, 23.83], [5.894, 2.263, 20.069], [3.797, 4.126, 21.398], [4.837, 5.9, 24.113], [0.693, 4.148, 23.832], [6.281, 5.905, 25.635], [7.004, 3.25, 18.572], [5.886, 4.213, 20.909], [3.425, 7.652, 23.631], [5.941, 0.654, 23.831], [4.824, 2.402, 24.122], [2.353, 2.41, 21.536], [3.518, 0.634, 21.542], [1.856, 0.11, 20.554], [6.282, 9.399, 25.637], [4.358, 0.752, 19.604], [5.952, 7.652, 23.819], [9.961, 2.233, 21.952], [7.42, 0.653, 25.214], [4.568, 9.438, 21.976], [4.836, 9.402, 24.115], [0.478, 9.225, 19.902], [3.462, 2.403, 25.603], [5.481, 7.692, 21.326], [8.664, 4.141, 23.626], [7.644, 4.405, 21.745], [1.03, 5.904, 25.639], [9.908, 9.34, 21.936], [3.47, 9.403, 25.587], [9.968, 5.986, 21.966], [0.693, 0.655, 23.832], [3.412, 0.664, 23.636], [2.578, 4.058, 18.393], [7.127, 6.395, 21.759], [2.168, 4.147, 25.222], [8.713, 2.402, 25.594], [10.471, 5.583, 15.272], [0.703, 7.651, 23.822], [3.558, 5.968, 18.024], [8.676, 7.652, 23.621], [8.367, 0.542, 21.387], [0.602, 6.116, 20.306], [8.661, 2.97, 16.596], [1.029, 9.398, 25.638], [4.161, 3.474, 19.371], [1.637, 7.346, 16.547], [3.379, 7.41, 17.004], [9.505, 7.9, 16.729], [3.891, 9.043, 17.603], [7.2, 7.847, 15.449], [1.917, 2.158, 18.686], [2.182, 2.164, 15.299], [6.164, 1.495, 16.348], [6.381, 9.624, 18.146], [2.302, 3.657, 16.361], [1.685, 7.66, 20.43], [8.654, 3.911, 18.405], [8.624, 4.819, 20.006], [7.619, 2.387, 13.842], [0.79, 5.5, 18.246], [7.156, 2.71, 15.624], [3.266, 1.147, 16.46], [5.835, 6.307, 13.881], [7.426, 2.379, 21.542], [6.161, 8.156, 12.567], [5.59, 7.814, 19.486], [8.296, 10.225, 16.434], [4.252, 7.108, 15.539], [10.18, 8.491, 14.36], [0.79, 1.236, 15.623], [10.425, 6.374, 16.77], [10.044, 2.98, 18.974], [8.52, 8.976, 15.25], [1.272, 9.67, 18.172]]}, "run_times": ["melt and quench of 2 cells with the learned potential PET-MAD, 64 runs (172 atoms): 2,326 to 5,954 s each on 4 vCPUs (AMD EPYC, Intel Xeon).", "r²SCAN relaxation, 128 runs (172 atoms): 147 to 1,812 s each on 16 vCPUs (AMD EPYC, Intel Xeon).", "HSE06 single point, 4 runs (172 atoms): 486 to 867 s each on 16 vCPUs (AMD EPYC, Intel Xeon)."]}